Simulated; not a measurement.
{"formula": "B13N2", "space_group": "R-3m", "property": "Bader charges", "method": {"name": "r²SCAN, with Bader's analysis of the density", "program": "our DFT code", "known_error": "In our tests on over 100 crystals, our DFT code's and VASP's mean charges of an element differed by 0.01 e in the median, and by about 0.3 e at most, in perchlorates, where our DFT code's match a calculation with all the electrons."}, "notes": ["Sites are numbered by element in the order of the structure's list, and are given only where an element's atoms differ by 0.05 e or more.", "A range is over the atoms of one site, which the magnetic order or its distortion makes unlike.", "A Bader charge is not an oxidation state: in a salt it's usually smaller, and in an alloy it also counts how the atoms share the space.", "Our own script averages the atoms' charges, and gives any maximum of the density on a bond between two like atoms of a non-metal or metalloid to those atoms.", "Electrons between the atoms, as in an electride, count as an atom's unless the density has a maximum there.", "The remaining notes are on the crystal's structure and ground state.", "r²SCAN can give a metal moments that are too large, or that the real one lacks, and can choose the wrong order."], "caution": "The crystal's structure or ground state is in some doubt; see the notes after the results.", "values": {"mean_charges_e": {"B": 0.36, "N": -2.37}, "charges_of_unlike_sites_e": {"B1": 1.77, "B2": {"from": 0.04, "to": 0.11}, "B3": {"from": 0.39, "to": 0.45}}, "mean_basin_volumes_Å3": {"B": 6.4, "N": 12.0}}, "structure": {"cell": {"a": 5.479, "c": 12.407}, "sites": [["B", "3a", 0, 0, 0], ["B", "18h", 0.1094, 0.8906, 0.3873], ["B", "18h", 0.161, 0.839, 0.1423], ["N", "6c", 0, 0, 0.1149]], "relaxed_in": "r²SCAN", "starting_structure": "a calculated one from the Materials Project"}, "ground_state": {"method": "r²SCAN", "program": "our DFT code", "energy_above_hull_meV_per_atom": 139, "magnetic_order": "antiferromagnetic"}, "notes_on_the_results": {"notes": ["The remaining notes are on the crystal's structure and ground state.", "In its magnetic order, a distortion strains the crystal by up to 2.0% and shifts atoms by up to 0.05 Å, which is averaged out in the structure that is given."]}, "run_times": {"this_property": ["Our DFT code, r²SCAN single point with Bader charges (30 atoms, 500 k-points, spin-polarised): 40 s on 16 vCPUs (AMD EPYC)."]}}